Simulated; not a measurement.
{"formula": "Ir5Ga4Al", "space_group": "P4/mmm", "property": "relaxed structure and formation energy", "method": {"name": "r²SCAN", "program": "our DFT code", "known_error": "On alloys and other crystals with few anions or none in our tests, it missed measured formation enthalpies by 0.05 eV per atom and volumes by 1.5% on average. Its competing phases and elements may have used one too. Put on one zero, their energies agreed within 0.13 meV per atom in nine of ten, but about one magnetic run in fifty ended in another state."}, "notes": ["A learned potential took the relaxation's first steps, and DFT finished it. No distortion of lower symmetry was looked for, except any that an order of spins or orbitals brings, so the crystal may be unstable against one.", "The values with spin–orbit coupling rest on a further run, with no atom moved. All the others leave it out. In our tests on six compounds, our DFT code and VASP differed by 0.01 eV per atom on average in the coupling's effect on the formation energy.", "The hull is built from a list of measured and predicted phases of these elements, in the same method. Most of those were relaxed by a learned potential and then loosely by DFT, which in a few left the potential's cell as it was.", "In our tests the cohesive energies of 22 transition metals missed by 0.4 eV per atom on average, and a compound carries its elements' errors in proportion.", "The states at the Fermi level are averaged over about 0.1 eV.", "A label such as Ir1 counts that element's sites, in the structure's order.", "The formation energy is relative to fcc Ir, α-Ga and fcc Al.", "Our list of phases has no other structure of this formula, so none was compared."], "values": {"formation_energy_eV_per_atom": -0.549, "energy_above_hull_meV_per_atom": 12, "cohesive_energy_eV_per_atom": 5.61, "band_gap_eV": 0.0, "states_at_fermi_level_per_eV_per_atom": 0.36, "unenhanced_sommerfeld_coefficient_mJ_per_K2_per_mol_of_atoms": 0.84, "density_g_per_cm3": 15.27, "volume_Å3_per_atom": 13.77, "magnetic_order": "none", "formation_energy_with_spin_orbit_eV_per_atom": -0.52, "band_gap_with_spin_orbit_eV": 0.0, "states_at_fermi_level_with_spin_orbit_per_eV_per_atom": 0.36, "dimensions_of_bonding": 3, "is_polar": false, "nearest_neighbours_Å": {"Ir–Al": 2.59, "Ir–Ga": 2.6}, "neighbours": {"Ir1": "8 Ga at 2.62 Å and 4 Ir at 2.98 Å", "Ir2": "8 Ga (4 at 2.60 and 4 at 2.64 Å) and 6 Ir (4 at 2.98, 1 at 3.09 and 1 at 3.15 Å)", "Ir3": "4 Al at 2.59 Å, 4 Ga at 2.62 Å and 6 Ir (4 at 2.98, 1 at 3.01 and 1 at 3.09 Å)", "Ga1": "8 Ir (4 at 2.62 and 4 at 2.64 Å) and 4 Ga at 2.98 Å", "Ga2": "8 Ir (4 at 2.60 and 4 at 2.62 Å), 4 Ga at 2.98 Å and 1 Al at 3.07 Å", "Al": "8 Ir at 2.59 Å, 4 Al at 2.98 Å and 2 Ga at 3.07 Å"}, "lowest_mixture_of_other_formulas": [{"formula": "IrGa", "space_group": "C2/m", "share_of_atoms": 0.8, "formation_energy_eV_per_atom": -0.441, "structure_is_by_analogy": true}, {"formula": "IrAl", "space_group": "Pm-3m", "share_of_atoms": 0.2, "formation_energy_eV_per_atom": -1.037, "structure_is_from": "the Materials Project"}], "energy_above_that_mixture_meV_per_atom": 12}, "structure": {"cell": {"a": 2.981, "c": 15.495}, "sites": [["Ir", "1a", 0, 0, 0], ["Ir", "2g", 0, 0, 0.2035], ["Ir", "2g", 0, 0, 0.4029], ["Ga", "2h", 0.5, 0.5, 0.1008], ["Ga", "2h", 0.5, 0.5, 0.302], ["Al", "1d", 0.5, 0.5, 0.5]], "relaxed_in": "r²SCAN", "before_relaxation": {"source": "a calculated one from the Alexandria database", "space_group": "P4/mmm", "cell": {"a": 2.986, "c": 15.948}, "sites": [["Ir", "1a", 0, 0, 0], ["Ir", "2g", 0, 0, 0.2037], ["Ir", "2g", 0, 0, 0.4038], ["Ga", "2h", 0.5, 0.5, 0.101], ["Ga", "2h", 0.5, 0.5, 0.3021], ["Al", "1d", 0.5, 0.5, 0.5]]}}, "notes_on_the_results": {"notes": ["The IrGa in the mixture lies 11 meV per atom below a measured form, which is in space group Pm-3m (COD 1523837).", "The relaxed crystal is itself among the listed phases, one from Alexandria.", "No lower state came from starting with parallel spins."]}, "run_times": {"relaxation_and_ground_state": ["The learned potential PET-MAD, first guess at the structure, which DFT may not use (10 atoms): 17 s on 4 vCPUs (AMD EPYC).", "Our DFT code, r²SCAN single point, 5 runs (10 atoms): from 7 s (64 k-points, spin-polarised) to 18 s (288 k-points, spin-polarised, light settings) on 4 vCPUs (AMD EPYC), summing to 62 s.", "Our DFT code, r²SCAN relaxation (10 atoms, 288 k-points, 10 steps): 42 s on 4 vCPUs (AMD EPYC).", "Our DFT code, r²SCAN relaxation (10 atoms, 676 k-points, 5 steps): 13 s on 16 vCPUs (AMD EPYC).", "Our DFT code, r²SCAN single point with band energies (10 atoms, 507 k-points, bands at 169 k-points): 10 s on 16 vCPUs (AMD EPYC).", "Our DFT code, r²SCAN single point with density of states (10 atoms, 162 k-points, 1,296-point k-mesh for the density of states): 13 s on 4 vCPUs (AMD EPYC).", "Our DFT code, r²SCAN+SOC single point with density of states (10 atoms, 162 k-points, 1,296-point k-mesh for the density of states): 22 s on 16 vCPUs (AMD EPYC).", "Together these used 21 vCPU-minutes."]}}